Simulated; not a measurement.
{"formula": "Ti2N2BrCl", "space_group": "Pmm2", "property": "effective masses", "method": {"name": "r²SCAN+rVV10 without spin–orbit coupling or phonons, as the bare bands' conductivity masses, averaged over each edge's carriers at 300 K", "program": "The DFT code and BoltzTraP2 26.3.1"}, "notes": ["The layers lie in the ab plane.", "A carrier's mass is the harmonic mean over directions.", "The distance to the next band is the least at one k-point, among the states within 0.1 eV of the edge.", "Values are capped at 50 mₑ. A heavier mass is only rough, and the interpolation's noise can make it far too light."], "caution": "Some of these results are doubtful; see the notes after them.", "values": {"electron_mass_mₑ": 0.45, "electron_masses_by_direction_mₑ": {"along a": 0.24, "along b": 0.41, "along c": "over 50"}, "electron_mass_within_layers_mₑ": 0.3, "electron_density_of_states_mass_mₑ": 1.3, "effective_density_of_conduction_states_at_300_K_per_cm3": 3.9e+19, "conduction_bottom_at": "Γ", "distance_to_the_next_conduction_band_eV": 1.15, "hole_mass_mₑ": 0.38, "hole_masses_by_direction_mₑ": {"along a": 0.21, "along b": 0.32, "along c": "over 50"}, "hole_mass_within_layers_mₑ": 0.26, "hole_density_of_states_mass_mₑ": 1.2, "effective_density_of_valence_states_at_300_K_per_cm3": 3.2e+19, "valence_top_at": "Γ", "distance_to_the_next_valence_band_eV": 0.29}, "structure": {"cell": {"a": 3.304, "b": 3.917, "c": 8.07}, "sites": [["Ti", "1a", 0, 0, 0], ["Ti", "1d", 0.5, 0.5, 0.1891], ["N", "1b", 0, 0.5, 0.0503], ["N", "1c", 0.5, 0, 0.1391], ["Br", "1b", 0, 0.5, 0.4349], ["Cl", "1c", 0.5, 0, 0.7734]], "relaxed_in": "r²SCAN+rVV10", "starting_structure": "a calculated one from the Open Quantum Materials Database"}, "ground_state": {"method": "r²SCAN+rVV10", "program": "dft", "energy_above_hull_meV_per_atom": 2, "magnetic_order": "none"}, "notes_on_the_results": {"notes": ["Electrons, whose edge lies at Γ: 0.24 mₑ along a, 0.41 along b and 12000 along c, with a harmonic mean of 0.45. Within the layers the mass runs from 0.24 mₑ along a to 0.41 along b, with a harmonic mean of 0.30. Their density-of-states mass, with all bands and valleys, is 1.35 mₑ. At the edge's own wavevector, the next band lies 1.25 eV higher. Among the states within 0.1 eV of the edge, that vertical distance falls to about 1.15 eV.", "Holes, whose edge lies at Γ: 0.21 mₑ along a, 0.32 along b and 5600 along c, with a harmonic mean of 0.38. Within the layers the mass runs from 0.21 mₑ along a to 0.32 along b, with a harmonic mean of 0.26. Their density-of-states mass, with all bands and valleys, is 1.19 mₑ. At the edge's own wavevector, the next band lies 0.36 eV lower. Among the states within 0.1 eV of the edge, that vertical distance falls to about 0.29 eV.", "The gap of these bands, 0.89 eV, is well under HSE06's with spin–orbit coupling, 1.60, so a light band's mass is probably too light.", "The remaining notes are on the crystal's structure and ground state.", "At its size, the gap in r²SCAN+rVV10 is typically 20 to 40% too narrow, by our tests, and can be under half the real one."], "on_the_method": {"known_error": "These bands' gap is far from HSE06's, which our tests don't cover, and a light band's mass can then be off by a factor of two or more."}}, "run_times": {"this_property": ["r²SCAN+rVV10 single point with band energies, 4 runs (6 atoms, 210 k-points): from 10 s (bands at 2 k-points) to 25 s (bands at 100 k-points) on 4 vCPUs (Intel Xeon), summing to 69 s.", "r²SCAN+rVV10 single point with band energies, 3 runs (6 atoms, 210 k-points): from 4 s (bands at 226 k-points) to 9 s (bands at 320 k-points) on 16 vCPUs, summing to 20 s.", "BoltzTraP2, band interpolation and Boltzmann transport (6 atoms, 3 bands, 577 irreducible k-points): 40 s on 4 vCPUs (AMD EPYC).", "Together these used 13 vCPU-minutes."]}}